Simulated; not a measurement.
{"series": "Permittivity and gap: rutile TiO₂ with n times 1 Zn for Ti and 1 W for Ti, in the lowest arrangement found, stress-free", "what_changes": "the share", "about": "These values are gathered from the members' own records, and the series may have further members that aren't given here. A pair of members is compared in the methods that have both. The methods disagree on it if two put it in opposite orders, each by more than any stated margin, and it's otherwise too close to tell if one is within that margin. Signs are counted likewise. A percentage is null where the mean size is within the margin. Agreement between methods doesn't show that they're right.", "quantities": [{"quantity": "1000 over the mean static permittivity", "methods_and_checks": [{"for": ["n = 0"], "about": "DFT in VASP at 0 K, in small ordered cells, from structures that the learned potential PET-MAD proposed. Each functional has its own relaxations. A ferroelectric cell's permittivity is that of one frozen domain. So a dopant or strain that makes it more polar can lower it here, and yet raise it at room temperature, by bringing the Curie point nearer. No such permittivity has a check against measurements. Of the checks against measurements that bear on such cells, r²SCAN+rVV10 passed 1 and missed 2, as the members' records say. Undoped rutile TiO₂ is much too soft here. Its permittivity in r²SCAN+rVV10 is about 270 along a and 440 along c, against a measured 90 and 167 at room temperature, and 115 and 251 at 4 K (Samara and Peercy). So it probably turns polar too readily with strain or dopants. In PBEsol even the stress-free crystal distorts, by its vibration at (½, ½, ¼), which the real one doesn't."}, {"for": ["n = 1 in 16 formula units, Ti₁₄ZnWO₃₂", "n = 1 in 8 formula units, Ti₆ZnWO₁₆"], "about": "DFT in VASP at 0 K, in small ordered cells, from structures that the learned potential PET-MAD proposed. Each functional has its own relaxations. A ferroelectric cell's permittivity is that of one frozen domain. So a dopant or strain that makes it more polar can lower it here, and yet raise it at room temperature, by bringing the Curie point nearer. No such permittivity has a check against measurements. Of the checks against measurements that bear on such cells, r²SCAN+rVV10 passed 1 and missed 3, as the members' records say. It missed the check of changes with doping and alloying. A doped cell is one arrangement in one shape of cell, either of which can decide the sign of a change. Undoped rutile TiO₂ is much too soft here. Its permittivity in r²SCAN+rVV10 is about 270 along a and 440 along c, against a measured 90 and 167 at room temperature, and 115 and 251 at 4 K (Samara and Peercy). So it probably turns polar too readily with strain or dopants. In PBEsol even the stress-free crystal distorts, by its vibration at (½, ½, ¼), which the real one doesn't."}], "members": [{"member": "n = 0", "note": "Its own record lists a doubt.", "r²SCAN+rVV10": 3.1, "PBEsol": 2.1, "LDA": 4.1}, {"member": "n = 1 in 16 formula units, Ti₁₄ZnWO₃₂", "note": "By formal charges, its ions' shifts give a polarisation in µC/cm² of 0.7 in r²SCAN+rVV10, 2.7 in PBEsol and 0.2 in the LDA. In PBEsol a direction is too flat to resolve, so the value may be as low as 0. Its own record lists a doubt.", "r²SCAN+rVV10": 2.9, "PBEsol": 0.4}, {"member": "n = 1 in 8 formula units, Ti₆ZnWO₁₆", "note": "By formal charges, its ions' shifts give a polarisation in µC/cm² of 9.1 in r²SCAN+rVV10, 9.7 in PBEsol and 8.7 in the LDA. Its own record lists a doubt.", "r²SCAN+rVV10": 6.1, "LDA": 8.9}]}, {"quantity": "the permittivity between fields of ±1 MV/cm along the most polarisable axis", "methods_and_checks": [{"for": ["n = 0"], "about": "DFT in VASP at 0 K, in small ordered cells, from structures that the learned potential PET-MAD proposed. Each functional has its own relaxations. Of the checks against measurements that bear on such cells, r²SCAN+rVV10 passed none and missed 1, as the members' records say."}, {"for": ["n = 1 in 16 formula units, Ti₁₄ZnWO₃₂", "n = 1 in 8 formula units, Ti₆ZnWO₁₆"], "about": "DFT in VASP at 0 K, in small ordered cells, from structures that the learned potential PET-MAD proposed. Each functional has its own relaxations. Of the checks against measurements that bear on such cells, r²SCAN+rVV10 passed none and missed 1, as the members' records say. A doped cell is one arrangement in one shape of cell, either of which can decide the sign of a change."}], "members": [{"member": "n = 0", "note": "Its own record lists a doubt.", "r²SCAN+rVV10": 304.0, "PBEsol": 415.0, "LDA": 272.0}, {"member": "n = 1 in 16 formula units, Ti₁₄ZnWO₃₂", "note": "Its own record lists a doubt.", "r²SCAN+rVV10": 200.0, "PBEsol": 240.0, "LDA": 161.0}, {"member": "n = 1 in 8 formula units, Ti₆ZnWO₁₆", "note": "Its own record lists a doubt.", "r²SCAN+rVV10": 119.0, "PBEsol": 129.0, "LDA": 119.0}], "agreement": {"margin": 8.2, "all methods": {"on_each_member's_sign": {"agree": 3, "disagree": 0}, "on_each_pair's_order": {"agree": 3, "disagree": 0}}, "PBEsol against r²SCAN+rVV10": {"on_each_member's_sign": {"agree": 3, "disagree": 0}, "on_each_pair's_order": {"agree": 3, "disagree": 0}, "mean_difference": 53.7, "mean_absolute_difference_as_percent_of_the_mean_size": 25.8, "mean_absolute_difference_in_changes_between_members_as_percent_of_their_mean_size": 54.6}, "LDA against r²SCAN+rVV10": {"on_each_member's_sign": {"agree": 3, "disagree": 0}, "on_each_pair's_order": {"agree": 3, "disagree": 0}, "mean_difference": -23.7, "mean_absolute_difference_as_percent_of_the_mean_size": 11.4, "mean_absolute_difference_in_changes_between_members_as_percent_of_their_mean_size": 21.1}}}, {"quantity": "the gap, in eV", "methods_and_checks": [{"for": ["n = 0"], "about": "DFT in VASP at 0 K, in small ordered cells, from structures that the learned potential PET-MAD proposed. Each functional has its own relaxations, but for the hybrids and any G₀W₀, which are on the r²SCAN+rVV10 structures. Of the checks against measurements that bear on such cells, HSE06 passed 1 and missed none, as the members' records say."}, {"for": ["n = 1 in 16 formula units, Ti₁₄ZnWO₃₂", "n = 1 in 8 formula units, Ti₆ZnWO₁₆"], "about": "DFT in VASP at 0 K, in small ordered cells, from structures that the learned potential PET-MAD proposed. Each functional has its own relaxations, but for the hybrids and any G₀W₀, which are on the r²SCAN+rVV10 structures. Of the checks against measurements that bear on such cells, HSE06 passed 1 and missed none, as the members' records say. A doped cell is one arrangement in one shape of cell, either of which can decide the sign of a change."}], "members": [{"member": "n = 0", "note": "Its own record lists a doubt.", "r²SCAN+rVV10": 2.21, "PBEsol": 1.87, "LDA": 1.84, "HSE06": 3.4, "dielectric-dependent hybrid": 3.0, "G₀W₀": 3.56}, {"member": "n = 1 in 16 formula units, Ti₁₄ZnWO₃₂", "note": "Its own record lists a doubt.", "r²SCAN+rVV10": 2.28, "PBEsol": 1.94, "LDA": 1.91, "HSE06": 3.46, "dielectric-dependent hybrid": 3.1}, {"member": "n = 1 in 8 formula units, Ti₆ZnWO₁₆", "note": "Its own record lists a doubt.", "r²SCAN+rVV10": 2.38, "PBEsol": 2.02, "LDA": 1.95, "HSE06": 3.49, "dielectric-dependent hybrid": 3.27}], "agreement": {"margin": 0.02, "all methods": {"on_each_member's_sign": {"agree": 3, "disagree": 0}, "on_each_pair's_order": {"agree": 3, "disagree": 0}}, "PBEsol against r²SCAN+rVV10": {"on_each_member's_sign": {"agree": 3, "disagree": 0}, "on_each_pair's_order": {"agree": 3, "disagree": 0}, "mean_difference": -0.347, "mean_absolute_difference_as_percent_of_the_mean_size": 15.1, "mean_absolute_difference_in_changes_between_members_as_percent_of_their_mean_size": 11.8}, "LDA against r²SCAN+rVV10": {"on_each_member's_sign": {"agree": 3, "disagree": 0}, "on_each_pair's_order": {"agree": 3, "disagree": 0}, "mean_difference": -0.39, "mean_absolute_difference_as_percent_of_the_mean_size": 17.0, "mean_absolute_difference_in_changes_between_members_as_percent_of_their_mean_size": 35.3}, "HSE06 against r²SCAN+rVV10": {"on_each_member's_sign": {"agree": 3, "disagree": 0}, "on_each_pair's_order": {"agree": 3, "disagree": 0}, "mean_difference": 1.16, "mean_absolute_difference_as_percent_of_the_mean_size": 50.7, "mean_absolute_difference_in_changes_between_members_as_percent_of_their_mean_size": 47.1}, "dielectric-dependent hybrid against r²SCAN+rVV10": {"on_each_member's_sign": {"agree": 3, "disagree": 0}, "on_each_pair's_order": {"agree": 3, "disagree": 0}, "mean_difference": 0.833, "mean_absolute_difference_as_percent_of_the_mean_size": 36.4, "mean_absolute_difference_in_changes_between_members_as_percent_of_their_mean_size": 58.8}}}]}